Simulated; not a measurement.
{"formula": "NiPd6Au5", "space_group": "Immm", "property": "Bader charges", "method": {"name": "r²SCAN, with Bader's analysis of the density", "program": "our DFT code", "known_error": "In our tests on over 100 crystals, our DFT code's and VASP's mean charges of an element differed by 0.01 e in the median, and by about 0.3 e at most, in perchlorates, where our DFT code's match a calculation with all the electrons."}, "notes": ["Sites are numbered by element in the order of the structure's list, and are given only where an element's atoms differ by 0.05 e or more.", "A Bader charge is not an oxidation state: in a salt it's usually smaller, and in an alloy it also counts how the atoms share the space.", "Our own script averages the atoms' charges, and gives any maximum of the density on a bond between two like atoms of a non-metal or metalloid to those atoms.", "The values leave out spin–orbit coupling.", "The remaining notes are on the crystal's structure and ground state.", "r²SCAN can give a metal moments that are too large, or that the real one lacks, and can choose the wrong order."], "caution": "Some of these results are doubtful; see the notes after them.", "values": {"mean_charges_e": null}, "structure": {"cell": {"a": 4.012, "b": 7.839, "c": 12.004}, "sites": [["Ni", "2a", 0, 0, 0], ["Pd", "4h", 0, 0.2607, 0.5], ["Pd", "8l", 0, 0.244, 0.1636], ["Au", "2d", 0.5, 0, 0.5], ["Au", "4i", 0, 0, 0.3348], ["Au", "4j", 0.5, 0, 0.1656]], "relaxed_in": "r²SCAN", "starting_structure": "a calculated one from the Alexandria database"}, "ground_state": {"method": "r²SCAN", "program": "our DFT code", "energy_above_hull_meV_per_atom": 34, "magnetic_order": "ferromagnetic", "kind_of_order_is_decided_in_this_method": false}, "notes_on_the_results": {"notes": ["A run for this analysis departs from the ground state's: a moment differs by 0.15 μB. So one of the two isn't converged, or they are in different states. For that reason its figures, which follow, don't count as the crystal's values.", "Bader charges, in e, as each element's mean: Ni +0.46, Pd +0.02 and Au −0.12.", "Where an element's atoms differ, their charges by site are: Au1 −0.08, Au2 −0.08 and Au3 −0.17.", "The atoms' regions have mean volumes, in Å³, of: Ni 11.4, Pd 15.2 and Au 17.2.", "The remaining notes are on the crystal's structure and ground state.", "The magnetic order is undecided, since an order that lay near or below parallel spins in rougher runs has no final run on this structure.", "A distortion to a lower symmetry shifts atoms by up to 0.02 Å, which is averaged out in the structure that is given."]}, "run_times": {"this_property": ["Our DFT code, r²SCAN single point with Bader charges (24 atoms, 240 k-points, spin-polarised): 4.6 min on 16 vCPUs (AMD EPYC)."]}}